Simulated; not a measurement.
{"formula": "BaPtIn2", "space_group": "Cmcm", "property": "Bader charges", "method": {"name": "r²SCAN, with Bader's analysis of the density", "program": "our DFT code", "known_error": "In our tests on over 100 crystals, our DFT code's and VASP's mean charges of an element differed by 0.01 e in the median, and by about 0.3 e at most, in perchlorates, where our DFT code's match a calculation with all the electrons."}, "notes": ["A Bader charge is not an oxidation state: in a salt it's usually smaller, and in an alloy it also counts how the atoms share the space.", "Our own script averages the atoms' charges, and gives any maximum of the density on a bond between two like atoms of a non-metal or metalloid to those atoms.", "Electrons between the atoms, as in an electride, count as an atom's unless the density has a maximum there.", "The values leave out spin–orbit coupling."], "structure": {"cell": {"a": 4.532, "b": 11.838, "c": 8.077}, "sites": [["Ba", "4c", 0, 0.0499, 0.25], ["Pt", "4c", 0, 0.7751, 0.25], ["In", "8f", 0, 0.3335, 0.057]], "relaxed_in": "r²SCAN", "starting_structure": "a calculated one from the Materials Project"}, "values": {"mean_charges_e": {"Ba": 1.24, "Pt": -1.41, "In": 0.08}, "mean_basin_volumes_Å3": {"Ba": 27.9, "Pt": 27.8, "In": 26.3}}, "ground_state": {"method": "r²SCAN", "program": "our DFT code", "energy_above_hull_meV_per_atom": 0, "magnetic_order": "none"}, "run_times": {"this_property": ["Our DFT code, r²SCAN single point with Bader charges (8 atoms, 480 k-points): 15 s on 4 vCPUs (AMD EPYC)."]}}